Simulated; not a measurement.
{"formula": "Y2CoMnO6", "space_group": "P2_1/c", "property": "infrared spectrum", "method": {"name": "r²SCAN+U (U = 2.3 eV on Co and 1.7 eV on Mn), from the harmonic vibrations at Γ and the Born charges, with those charges from Berry phases, and with the electronic permittivity in HSE06", "program": "dft", "known_error": "In our tests of r²SCAN on 200 measured infrared and Raman lines of 41 crystals, half of the frequencies were within 1.6% and nine in ten within 7%, soft ones worst, but no intensity was compared with a measurement; none of those tests was on a magnet."}, "notes": ["In our tests HSE06's electronic permittivity was 5% below the measured one in MnO, and 7 to 25% below PBEsol+U's in four oxides.", "By symmetry, the optical modes are 12Ag + 12Bg, seen in Raman spectra alone; and 17Au + 16Bu, seen in infrared spectra alone.", "Only a few kinds of bond are examined in naming a mode's motion, so it may also stretch others.", "The lines are at their harmonic, transverse frequencies. Stability away from Γ wasn't calculated. Intensities are areas, averaged over directions and for a mole of the formula as it's written. A relative one has the largest as 100, and is null where symmetry forbids the line. Brackets give the direction of the field that is absorbed. Only the main shares of the kinetic energy are given.", "The remaining notes are on the crystal's structure and ground state.", "In our tests on oxides, the gap in r²SCAN with a U missed measured ones by 0.5 eV on average, and was about as often too wide as too narrow.", "r²SCAN+U can choose the wrong magnetic order, or give one to a crystal that really has none."], "caution": "Some of these results are doubtful; see the notes after them.", "structure": {"cell": {"a": 5.243, "b": 5.578, "c": 9.137, "beta": 124.7}, "sites": [["Y", "4e", 0.2294, 0.0718, 0.749], ["Co", "2a", 0, 0, 0], ["Mn", "2d", 0.5, 0, 0.5], ["O", "4e", 0.1517, 0.186, 0.4481], ["O", "4e", 0.2616, 0.7095, 0.4417], ["O", "4e", 0.3679, 0.0377, 0.2592]], "relaxed_in": "r²SCAN+U (U = 2.3 eV on Co and 1.7 eV on Mn)", "starting_structure": "a calculated one from the Materials Project"}, "values": {"infrared_active_lines": 33, "strongest_line_cm-1": 452, "its_intensity_km_per_mol": 1187, "total_intensity_km_per_mol": 9015, "highest_polar_longitudinal_frequency_cm-1": 686, "lines": [{"frequency_cm-1": 105, "symmetry": "Au (∥ b)", "relative_intensity": 0, "raman_active": false, "kinetic_energy": "Y 70%, O 17%"}, {"frequency_cm-1": 138, "symmetry": "Bg", "relative_intensity": null, "raman_active": true, "kinetic_energy": "Y 90%"}, {"frequency_cm-1": 145, "symmetry": "Au (∥ b)", "relative_intensity": 1, "raman_active": false, "kinetic_energy": "Y 70%, Co 16%"}, {"frequency_cm-1": 145, "symmetry": "Ag", "relative_intensity": null, "raman_active": true, "kinetic_energy": "Y 90%"}, {"frequency_cm-1": 160, "symmetry": "Bu (⊥ b)", "relative_intensity": 0, "raman_active": false, "kinetic_energy": "Y 55%, Co 36%"}, {"frequency_cm-1": 169, "symmetry": "Ag", "relative_intensity": null, "raman_active": true, "kinetic_energy": "Y 94%"}, {"frequency_cm-1": 175, "symmetry": "Bu (⊥ b)", "relative_intensity": 7, "raman_active": false, "kinetic_energy": "O 31%, Co 30%, Mn 29%"}, {"frequency_cm-1": 177, "symmetry": "Au (∥ b)", "relative_intensity": 0, "raman_active": false, "kinetic_energy": "Co 47%, Y 20%, O 18%"}, {"frequency_cm-1": 178, "symmetry": "Ag", "relative_intensity": null, "raman_active": true, "kinetic_energy": "Y 80%, O 20%"}, {"frequency_cm-1": 182, "symmetry": "Bg", "relative_intensity": null, "raman_active": true, "kinetic_energy": "Y 66%, O 34%"}, {"frequency_cm-1": 188, "symmetry": "Bu (⊥ b)", "relative_intensity": 30, "raman_active": false, "kinetic_energy": "Y 50%, Co 23%, O 19%"}, {"frequency_cm-1": 198, "symmetry": "Bu (⊥ b)", "relative_intensity": 31, "raman_active": false, "kinetic_energy": "Y 48%, Co 28%, O 18%"}, {"frequency_cm-1": 199, "symmetry": "Au (∥ b)", "relative_intensity": 0, "raman_active": false, "kinetic_energy": "Co 71%"}, {"frequency_cm-1": 216, "symmetry": "Bg", "relative_intensity": null, "raman_active": true, "kinetic_energy": "Y 94%"}, {"frequency_cm-1": 227, "symmetry": "Au (∥ b)", "relative_intensity": 8, "raman_active": false, "kinetic_energy": "Co 42%, Y 34%"}, {"frequency_cm-1": 264, "symmetry": "Au (∥ b)", "relative_intensity": 27, "raman_active": false, "kinetic_energy": "O 50%, Mn 28%, Co 19%"}, {"frequency_cm-1": 264, "symmetry": "Bg", "relative_intensity": null, "raman_active": true, "kinetic_energy": "O 76%, Y 24%"}, {"frequency_cm-1": 266, "symmetry": "Bu (⊥ b)", "relative_intensity": 48, "raman_active": false, "kinetic_energy": "Co 56%, O 33%"}, {"frequency_cm-1": 273, "symmetry": "Au (∥ b)", "relative_intensity": 10, "raman_active": false, "kinetic_energy": "O 50%, Co 26%"}, {"frequency_cm-1": 273, "symmetry": "Ag", "relative_intensity": null, "raman_active": true, "kinetic_energy": "O 78%, Y 22%"}, {"frequency_cm-1": 278, "symmetry": "Bu (⊥ b)", "relative_intensity": 40, "raman_active": false, "kinetic_energy": "Co 46%, Mn 27%, O 25%"}, {"frequency_cm-1": 295, "symmetry": "Bu (⊥ b)", "relative_intensity": 4, "raman_active": false, "kinetic_energy": "Co 35%, O 32%, Y 24%"}, {"frequency_cm-1": 296, "symmetry": "Au (∥ b)", "relative_intensity": 41, "raman_active": false, "kinetic_energy": "Co 35%, Mn 29%, O 27%"}, {"frequency_cm-1": 300, "symmetry": "Ag", "relative_intensity": null, "raman_active": true, "kinetic_energy": "O 92%"}, {"frequency_cm-1": 304, "symmetry": "Bg", "relative_intensity": null, "raman_active": true, "kinetic_energy": "O 94%"}, {"frequency_cm-1": 319, "symmetry": "Au (∥ b)", "relative_intensity": 0, "raman_active": false, "kinetic_energy": "O 67%, Mn 16%"}, {"frequency_cm-1": 332, "symmetry": "Bg", "relative_intensity": null, "raman_active": true, "kinetic_energy": "O 92%"}, {"frequency_cm-1": 346, "symmetry": "Ag", "relative_intensity": null, "raman_active": true, "kinetic_energy": "O 98%"}, {"frequency_cm-1": 352, "symmetry": "Bu (⊥ b)", "relative_intensity": 0, "raman_active": false, "kinetic_energy": "O 79%, Mn 15%"}, {"frequency_cm-1": 360, "symmetry": "Au (∥ b)", "relative_intensity": 0, "raman_active": false, "kinetic_energy": "O 80%"}, {"frequency_cm-1": 380, "symmetry": "Bu (⊥ b)", "relative_intensity": 7, "raman_active": false, "kinetic_energy": "O 79%"}, {"frequency_cm-1": 401, "symmetry": "Au (∥ b)", "relative_intensity": 13, "raman_active": false, "kinetic_energy": "O 71%, Mn 21%"}, {"frequency_cm-1": 413, "symmetry": "Ag", "relative_intensity": null, "raman_active": true, "kinetic_energy": "O 97%"}, {"frequency_cm-1": 415, "symmetry": "Bg", "relative_intensity": null, "raman_active": true, "kinetic_energy": "O 96%"}, {"frequency_cm-1": 415, "symmetry": "Bu (⊥ b)", "relative_intensity": 7, "raman_active": false, "kinetic_energy": "O 49%, Mn 39%"}, {"frequency_cm-1": 425, "symmetry": "Au (∥ b)", "relative_intensity": 58, "raman_active": false, "kinetic_energy": "O 51%, Mn 46%"}, {"frequency_cm-1": 433, "symmetry": "Bu (⊥ b)", "relative_intensity": 90, "raman_active": false, "kinetic_energy": "O 60%, Mn 39%"}, {"frequency_cm-1": 446, "symmetry": "Ag", "relative_intensity": null, "raman_active": true, "kinetic_energy": "O 99%"}, {"frequency_cm-1": 452, "symmetry": "Bu (⊥ b)", "relative_intensity": 100, "raman_active": false, "kinetic_energy": "O 63%, Mn 34%"}, {"frequency_cm-1": 463, "symmetry": "Bg", "relative_intensity": null, "raman_active": true, "kinetic_energy": "O 99%"}, {"frequency_cm-1": 474, "symmetry": "Ag", "relative_intensity": null, "raman_active": true, "kinetic_energy": "O 99%"}, {"frequency_cm-1": 478, "symmetry": "Au (∥ b)", "relative_intensity": 51, "raman_active": false, "kinetic_energy": "O 82%, Mn 15%"}, {"frequency_cm-1": 498, "symmetry": "Au (∥ b)", "relative_intensity": 21, "raman_active": false, "kinetic_energy": "O 88%"}, {"frequency_cm-1": 499, "symmetry": "Ag", "relative_intensity": null, "raman_active": true, "kinetic_energy": "O 100%", "motion": "stretches Mn–O"}, {"frequency_cm-1": 505, "symmetry": "Bg", "relative_intensity": null, "raman_active": true, "kinetic_energy": "O 99%"}, {"frequency_cm-1": 511, "symmetry": "Ag", "relative_intensity": null, "raman_active": true, "kinetic_energy": "O 100%"}, {"frequency_cm-1": 521, "symmetry": "Bu (⊥ b)", "relative_intensity": 0, "raman_active": false, "kinetic_energy": "O 99%"}, {"frequency_cm-1": 523, "symmetry": "Bu (⊥ b)", "relative_intensity": 8, "raman_active": false, "kinetic_energy": "O 84%, Mn 15%", "motion": "stretches Mn–O"}, {"frequency_cm-1": 538, "symmetry": "Au (∥ b)", "relative_intensity": 35, "raman_active": false, "kinetic_energy": "O 93%", "motion": "stretches Mn–O"}, {"frequency_cm-1": 544, "symmetry": "Bg", "relative_intensity": null, "raman_active": true, "kinetic_energy": "O 100%"}, {"frequency_cm-1": 552, "symmetry": "Au (∥ b)", "relative_intensity": 4, "raman_active": false, "kinetic_energy": "O 86%", "motion": "stretches Mn–O"}, {"frequency_cm-1": 557, "symmetry": "Bu (⊥ b)", "relative_intensity": 53, "raman_active": false, "kinetic_energy": "O 92%", "motion": "stretches Mn–O"}, {"frequency_cm-1": 569, "symmetry": "Bu (⊥ b)", "relative_intensity": 61, "raman_active": false, "kinetic_energy": "O 84%", "motion": "stretches Mn–O"}, {"frequency_cm-1": 589, "symmetry": "Au (∥ b)", "relative_intensity": 2, "raman_active": false, "kinetic_energy": "O 73%, Mn 27%", "motion": "stretches Mn–O"}, {"frequency_cm-1": 589, "symmetry": "Bg", "relative_intensity": null, "raman_active": true, "kinetic_energy": "O 99%", "motion": "stretches Mn–O"}, {"frequency_cm-1": 623, "symmetry": "Bg", "relative_intensity": null, "raman_active": true, "kinetic_energy": "O 98%", "motion": "stretches Mn–O"}, {"frequency_cm-1": 626, "symmetry": "Ag", "relative_intensity": null, "raman_active": true, "kinetic_energy": "O 100%", "motion": "stretches Mn–O"}]}, "ground_state": {"method": "r²SCAN+U", "program": "dft", "energy_above_hull_meV_per_atom": 0, "magnetic_order": "ferromagnetic"}, "notes_on_the_results": {"notes": ["The second strongest line, at 433 cm⁻¹, is 90% as strong as the strongest, so a small error could make them change places.", "The Born charges, as means over directions and each element's atoms, are 3.92 for Y, 2.46 for Co, 3.97 for Mn and −2.38 for O. A line's dipole needn't follow from the mean Born charges, since their principal values run from −3.63 to −1.52 for O."]}, "run_times": {"this_property": ["r²SCAN+U finite-difference Γ-point phonons with their ground state (20 atoms, 72 k-points, spin-polarised): 28 min on 16 vCPUs (AMD EPYC).", "r²SCAN+U single point with Berry-phase polarisation, 31 runs (20 atoms, 144 k-points, spin-polarised): 87 s to 3.4 min each on 16 vCPUs (AMD EPYC), summing to 82 min.", "HSE06 single point (20 atoms, 24 k-points, spin-polarised): 2.9 min on 16 vCPUs (AMD EPYC).", "HSE06 DFPT permittivity and Born charges with their ground state (20 atoms, 24 k-points, 192-point k-mesh for the field's response in a reduced basis, 18-point k-mesh for the exact exchange in that response, spin-polarised): 78 min on 32 vCPUs (AMD EPYC).", "Together these used 71 vCPU-hours."]}}